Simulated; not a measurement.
{"formula": "BiSbO4", "space_group": "C2/c", "property": "relaxed structure and formation energy", "method": {"name": "r²SCAN", "program": "dft", "known_error": "On oxides and halides in our tests, it missed measured formation enthalpies by 0.07 eV per atom and volumes by 1% on average. Its competing phases and elements may have used one too. Put on one zero, their energies agreed within 0.13 meV per atom in nine of ten, but about one magnetic run in fifty ended in another state."}, "notes": ["A learned potential took the relaxation's first steps, and DFT finished it. No distortion of lower symmetry was looked for, except any that an order of spins or orbitals brings, so the crystal may be unstable against one.", "The values with spin–orbit coupling rest on a further run, with no atom moved. All the others leave it out. In our tests on four compounds of Pb, formation energies lay 0.12 eV per atom below measured enthalpies on average without the coupling, and 0.03 below with it.", "The hull is built from a list of measured and predicted phases of these elements, in the same method. Most of those were relaxed by a learned potential and then loosely by DFT, which in a few left the potential's cell as it was.", "Without spin–orbit coupling, which lowers free atoms of Tl, Pb, Bi and Po, the cohesive energy is too high.", "A label such as O1 counts that element's sites, in the structure's order.", "The formation energy is relative to rhombohedral Bi, rhombohedral Sb and O₂ molecules.", "With spin–orbit coupling a gap in r²SCAN is usually too narrow, so it needn't be nearer the real one than the gap without."], "structure": {"cell": {"a": 12.056, "b": 4.917, "c": 5.507, "beta": 104.96}, "sites": [["Bi", "4e", 0, 0.2379, 0.25], ["Sb", "4c", 0.25, 0.25, 0], ["O", "8f", 0.0963, 0.0921, 0.9614], ["O", "8f", 0.1879, 0.4599, 0.6828]], "relaxed_in": "r²SCAN", "before_relaxation": {"source": "a measured one from the Crystallography Open Database", "space_group": "C2/c", "cell": {"a": 12.029, "b": 4.878, "c": 5.452, "beta": 105.29}, "sites": [["Bi", "4e", 0, 0.2375, 0.25], ["Sb", "4c", 0.25, 0.25, 0], ["O", "8f", 0.095, 0.091, 0.966], ["O", "8f", 0.188, 0.458, 0.678]]}}, "values": {"formation_energy_eV_per_atom": -1.516, "energy_above_hull_meV_per_atom": 0, "cohesive_energy_eV_per_atom": 4.21, "band_gap_eV": 3.36, "gap_is_direct": false, "least_direct_gap_eV": 3.41, "density_g_per_cm3": 8.31, "volume_Å3_per_atom": 13.14, "magnetic_order": "none", "formation_energy_with_spin_orbit_eV_per_atom": -1.429, "band_gap_with_spin_orbit_eV": 3.17, "least_direct_gap_with_spin_orbit_eV": 3.21, "dimensions_of_bonding": 3, "is_polar": false, "nearest_neighbours_Å": {"Sb–O": 1.97, "Bi–O": 2.15}, "neighbours": {"Bi": "8 O (4 at 2.15 to 2.31 and 4 at 2.81 to 3.04 Å) [2 more O at 3.59 Å]", "Sb": "6 O (2 at 1.97 and 4 at 2.00 Å) [SbO₆ octahedron, angles 83 to 97°]", "O1": "1 Sb at 1.97 Å and 2 Bi at 2.15 and 2.31 Å", "O2": "2 Sb at 2.00 Å (135° apart) and 2 Bi at 2.81 and 3.04 Å"}, "shortest_distances_of_other_pairs_Å": {"Bi–Bi": 3.61, "Bi–Sb": 3.62, "Sb–Sb": 3.69}, "lowest_mixture_of_other_formulas": [{"formula": "BiSb3O9", "space_group": "P2_1/m", "share_of_atoms": 0.542, "formation_energy_eV_per_atom": -1.459, "structure_is_from": "Alexandria"}, {"formula": "Bi3SbO7", "space_group": "P-1", "share_of_atoms": 0.458, "formation_energy_eV_per_atom": -1.423, "structure_is_from": "the Materials Project"}], "energy_above_that_mixture_meV_per_atom": -73}, "measured": ["Measured at 293 K: a = 12.029 Å, b = 4.878 Å, c = 5.452 Å and β = 105.29° (Acta Chemica Scandinavica, 1995; COD 1558107). The relaxed volume is 2.2% larger. In the measured cell, the relaxed fractional coordinates put every atom within 0.04 Å of its measured place.", "The measured highest Raman-active phonon that isn't an LO mode is 783 cm⁻¹, at room temperature, by Raman scattering, on a polycrystal (Errandonea et al., Inorganic Chemistry, 2016).", "The measured static permittivity is 19.3, by microwave dielectric measurement, on a sintered ceramic (Zhou et al., Journal of the American Ceramic Society, 2008).", "Measured: volume 12.86 Å³/atom (293 K, diffraction)."], "notes_on_the_results": {"notes": ["Through its 8 O, Bi shares edges with 4 Bi and 4 Sb, and corners with 4 Sb. Through its 6 O, Sb shares edges with 4 Bi, and corners with 4 Bi and 4 Sb (Sb–O–Sb 135°).", "Learned potentials relaxed some other structures of this formula and put them higher, and DFT didn't calculate them. The nearest is in space group I4_1/a, and is estimated to lie about 130 meV per atom higher.", "The relaxed crystal is itself among the listed phases, one from the Materials Project, and the Materials Project or the COD lists a sample in its space group.", "No moments survive from a start with parallel spins.", "The band gap is indirect, from Γ to the zone-boundary point k = (1, 0, 0). The least direct gap lies at a point near k = (0.57, 0, 0.03). Here k is in the reciprocal axes of the conventional cell.", "Without spin–orbit coupling, a wide gap in r²SCAN of an oxide of Bi is typically within about 10% of the measured edge of absorption."]}, "run_times": {"relaxation_and_ground_state": ["r²SCAN single point, 3 runs (12 atoms): from 6 s (48 k-points) to 23 s (240 k-points) on 4 vCPUs (Intel Xeon), summing to 48 s.", "r²SCAN relaxation (12 atoms, 60 k-points, 6 steps): 23 s on 4 vCPUs (Intel Xeon).", "r²SCAN single point with band energies (12 atoms, 60 k-points, bands at 134 k-points): 8 s on 16 vCPUs (Intel Xeon).", "r²SCAN single point with band energies (12 atoms, 60 k-points, bands at 22 k-points): 9 s on 4 vCPUs (Intel Xeon).", "r²SCAN+SOC single point with band energies, 2 runs (12 atoms, 48 k-points): 6 s (bands at 12 k-points) and 8 s (with a search for the band edges over many further k-points) on 16 vCPUs.", "Together these used 11 vCPU-minutes."]}}